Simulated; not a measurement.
{"formula": "Rb3SiF7", "space_group": "P4/mbm", "property": "band gap", "method": {"name": "HSE06, without phonons or spin–orbit coupling, but for the values that name the coupling", "program": "dft"}, "values": {"band_gap_eV": 8.06, "gap_type": "direct", "valence_top_at": "Γ", "conduction_bottom_at": "Γ", "least_direct_gap_eV": 8.06, "band_gap_with_spin_orbit_eV": 8.05}, "structure": {"cell": {"a": 7.882, "c": 5.816}, "sites": [["Rb", "2a", 0, 0, 0], ["Rb", "4h", 0.1926, 0.6926, 0.5], ["Si", "2d", 0, 0.5, 0], ["F", "2b", 0, 0, 0.5], ["F", "4g", 0.1519, 0.6519, 0], ["F", "8k", 0.3929, 0.8929, 0.2076]], "relaxed_in": "r²SCAN", "starting_structure": "a measured one from the Crystallography Open Database"}, "ground_state": {"method": "r²SCAN", "program": "dft", "energy_above_hull_meV_per_atom": 0, "band_gap_eV": 6.82, "magnetic_order": "none"}, "notes_on_the_results": {"notes": ["The gap with spin–orbit coupling is HSE06's, less the 0.01 eV that the coupling takes from the gap in r²SCAN on this structure."], "on_the_method": {"known_error": "In our tests on 19 halides to which it gave over 6 eV, HSE06 was 2 eV narrower than the measured gap on average."}}, "run_times": {"this_property": ["HSE06 single point with band energies (22 atoms, 16 k-points, bands at 1 k-point): 21 s on 16 vCPUs (AMD EPYC).", "r²SCAN+SOC single point with band energies (22 atoms, 24 k-points, with a search for the band edges over many further k-points): 14 s on 16 vCPUs (AMD EPYC).", "Together these used 9.3 vCPU-minutes.", "Of these, the runs added for a study of the band edges with spin–orbit coupling (methods run: r²SCAN+SOC) used 3.7 vCPU-minutes.", "A calculation may also rest on runs that weren't added for it."]}}